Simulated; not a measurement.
{"formula": "ZrSiS", "space_group": "P4/nmm", "property": "the elastic constants, and the bulk, shear and Young's moduli", "method": {"name": "small strains, starting from the crystal as relaxed in BLYP", "program": "our DFT code", "run_in": "BLYP", "as_run": ["Our DFT code strained the relaxed crystal, in BLYP."], "in_general": "The cell is strained slightly along each independent direction, its atoms are relaxed, and the elastic constants are read from the stresses, in the ground state's own method and magnetic order. The moduli are Hill's means for a dense polycrystal at 0 K. They say how a perfect crystal gives at first, and nothing of when it yields or breaks. Our DFT code, VASP or ABINIT gives the forces and stresses, and our own scripts fit the constants to them. Outside our DFT code they also relax the atoms, and they correct VASP's stress for its cutoff."}, "notes": ["Our DFT code strained the relaxed crystal, in BLYP."], "structure": {"origin_choice": 2, "cell": {"a": 3.613, "c": 8.308}, "sites": [["Zr", "2c", 0.25, 0.25, 0.2662], ["Si", "2a", 0.75, 0.25, 0], ["S", "2c", 0.25, 0.25, 0.6248]], "relaxed_in": "BLYP", "starting_structure": "a measured one from the Crystallography Open Database"}, "values": {"bulk_modulus_in_GPa": 105, "shear_modulus_in_GPa": 72, "Young's_modulus_in_GPa": 175}, "notes_on_the_results": {"notes": ["Elastic constants in GPa (atoms relaxed under strains of about 2%, x along a and y in the plane of a and b): C₁₁ = 227, C₁₂ = 53.4, C₁₃ = 70.8, C₃₃ = 129, C₄₄ = 73.9, C₆₆ = 99.8.", "A polycrystal, by Hill's mean: bulk modulus 105 GPa, shear modulus 71.7 GPa, Young's modulus 175 GPa, Poisson's ratio 0.22."]}, "run_times": {"this_calculation": ["Our DFT code, BLYP relaxation in a fixed cell for the elastic constants, 4 runs (6 atoms, 2,888 k-points): from 16 s (5 steps) to 57 s (6 steps) on 16 vCPUs, summing to 2.4 min."]}}